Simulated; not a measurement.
{"formula": "Ba7Zr(BO3)6", "space_group": "R-3", "property": "point defect", "of": {"defect": "Zr on Ba's site", "site": ["Ba", "3a", 0, 0, 0]}, "method": {"name": "DD-RSH-CAM supercell at one k-point, with the atoms held where r²SCAN left them after a search in PBEsol, and corrected for its size", "program": "VASP 6.6.1, with our DFT code for the band gap and the permittivities, and pydefect 0.10.1 for the correction"}, "notes": ["Charges from +2 to 0 were calculated, in a supercell of 64 atoms whose images lie 10.0 Å apart. There, at one mean-value k-point, away from Γ, VASP relaxed twelve defect structures with PBEsol, and then, with r²SCAN, the best at each charge that the defect held. A relaxation stops, often at its first step in the second functional, once it is predicted to gain under 4 meV more in the first or 8 meV in the second, and that gain is counted. One that runs out of steps may have up to 50 meV left. The size correction (after Kumagai and Oba) uses a static permittivity of 12.1 to 12.5 by axis. Of two sites it is on the one that is lowest at a charge of +2, by 1.19 eV in PBEsol. Its other charges were started only there, and on another site its levels may differ.", "VASP then ran DD-RSH-CAM on four of the defect's structures and on the perfect cell, with the atoms held. Those are the states that were stable in r²SCAN or might become so, with any other spin that lay lowest in PBEsol but that neither of the two could hold, and the hybrid hasn't tested any other charge. The valence-band top is the perfect cell's highest level, moved by r²SCAN's step from its k-point to the true top, and the gap of 7.8 eV is DD-RSH-CAM's by our DFT code. DD-RSH-CAM's share of exact exchange falls from 100% at short range to 32% at long range, which is the inverse of the crystal's electronic permittivity, and is half way between at 0.3 Å. Where a band edge is made of d levels whose shell isn't full, DD-RSH-CAM's gap can be far too wide: by 1 to 3 eV in the monoxides from MnO to NiO (Liu et al., 2020, J. Phys.: Condens. Matter 32, 015502). In our tests it is 0.7 eV too wide in TiO₂, whose shell is empty, and in LiCoO₂, whose cobalt has no moment, it is 6.5 eV where HSE06 gives 4.2.", "Each charge's spin was chosen at a k-point that splits degenerate levels, and in PBEsol unless another came close there, so a higher one may be the true one. Only the nearest neighbours are listed, so longer bonds may be left out.", "The remaining notes are on the crystal's structure and ground state.", "The gap in r²SCAN is typically 20 to 30% too narrow, by our tests."], "caution": "Some of these results are doubtful; see the notes after them.", "values": {"host_band_gap_eV": 7.83, "stable_charges": [2, 1, 0], "further_charges_may_be_stable": true, "transition_levels": [{"charges": "+2/+1", "above_valence_band_eV": 6.21, "below_conduction_band_eV": 1.62}, {"charges": "+1/0", "above_valence_band_eV": 7.12, "below_conduction_band_eV": 0.71}]}, "structure": {"cell": {"a": 13.146, "c": 9.697}, "sites": [["Ba", "3a", 0, 0, 0], ["Ba", "18f", 0.0396, 0.4667, 0.309], ["Zr", "3b", 0, 0, 0.5], ["B", "18f", 0.0583, 0.1952, 0.248], ["O", "18f", -0.0032, 0.7459, 0.7961], ["O", "18f", 0.0382, 0.1495, 0.3839], ["O", "18f", 0.0443, 0.8656, 0.1677]], "relaxed_in": "r²SCAN", "starting_structure": "a guess, made by putting other elements into another crystal's structure, and relaxing or resizing it with learned potentials"}, "ground_state": {"method": "r²SCAN", "program": "our DFT code", "energy_above_hull_meV_per_atom": 0, "magnetic_order": "none"}, "notes_on_the_results": {"notes": ["As the Fermi level rises through the gap, the defect's charge goes from +2 to +1, then 0. (+2/+1) lies 6.21 eV above the valence-band top and 1.62 eV below the conduction-band bottom. (+1/0) lies 7.12 eV above the valence-band top and 0.71 eV below the conduction-band bottom. No negative state was found to be stable in the gap.", "Counting from the valence-band top, the study from r²SCAN's energies, in HSE06's gap of 5.7 eV, has (+2/+1) at 4.18 eV; (+1/0) not settled. That puts (+2/+1) 1.56 eV below HSE06's conduction-band bottom. That study's energy at a charge of +1 isn't plain r²SCAN's, whose self-interaction tends to spread a carrier. The trapped electron's energy is taken from its orbital, as calculated in the same structure without that carrier. Not all of that study's levels are settled.", "At a charge of +2, it has 6 O at 2.13 Å, where Ba had 6 O at 2.67 Å. At a charge of +1, with one unpaired electron and 93% of the atoms' spin on one Zr, it has 6 O at 2.17 to 2.30 Å, where Ba had 6 O at 2.67 Å. At a charge of 0, it has 6 O at 2.00 to 2.24 Å, where Ba had 6 O at 2.67 Å.", "At a charge of 0, DD-RSH-CAM leaves a force of 0.8 eV/Å, net of any in the perfect cell, on an atom, so that state might gain up to some tenths of an eV by relaxing. With self-interaction taken out, the study in r²SCAN traps an electron 1.56 eV from the conduction-band bottom, at a charge of +1. Methods can differ by half an eV or more on such a carrier, even on one structure.", "Where Zr has a partly filled d or f shell, its levels are less sure, since its structures and spins come from semilocal functionals, and a hybrid too can misplace such a shell. No run was made at a negative charge, since the search stops where PBEsol shows no level of the defect's own for more electrons, so such a state isn't ruled out."], "on_the_method": {"known_error": "This sort of defect wasn't checked systematically, but donors' levels deeper than 0.1 eV were 0.4 eV from measured ones on average, and anion vacancies' 0.2 eV."}}, "run_times": {"this_property": ["Our DFT code, r²SCAN DFPT permittivity and Born charges with their ground state (32 atoms, 3×3×3 k-mesh, further k-points of its own for the field's response): 20 s on 16 vCPUs (AMD EPYC).", "Our DFT code, RPA@r²SCAN dielectric matrix at one q-point with its ground state (32 atoms, 1 k-point, 2,018 empty bands, 150 eV screening cutoff): 49 s on 16 vCPUs (AMD EPYC).", "Our DFT code, DD-RSH-CAM single point (32 atoms, 3×3×3 k-mesh): 2.2 min on 16 vCPUs (Intel Xeon).", "Our DFT code, DD-RSH-CAM's screened stand-in single point with band energies (32 atoms, 3×3×3 k-mesh, bands at 1 k-point): 3.4 min on 16 vCPUs (Intel Xeon).", "Our DFT code, r²SCAN single point (32 atoms, 3×3×3 k-mesh): 19 s on 4 vCPUs (Intel Xeon).", "Our DFT code, HSE06 single point with band energies (32 atoms, 3×3×3 k-mesh, bands at 1 k-point): 2.6 min on 16 vCPUs (AMD EPYC).", "Our DFT code, r²SCAN single point with band energies (32 atoms, 54 k-points, bands at 4 k-points): 10 s on 16 vCPUs (AMD EPYC).", "Our DFT code, r²SCAN DFPT Γ-point phonons, permittivity and Born charges with their ground state (32 atoms, 3×3×3 k-mesh, further k-points of its own for the field's response): 58 s on 16 vCPUs (AMD EPYC).", "pydefect, finite-size charge corrections, 16 runs: 2 to 6 s each on 4 vCPUs (AMD EPYC), summing to 48 s.", "Its runs, timed or not, include those on the perfect crystal, and the semilocal search for the defect's structures."]}}